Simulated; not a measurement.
{"material": "amorphous Si₆₁La₃₉ oxide", "family": "optical oxide films and glasses", "design": {"base": "Si", "second": "La", "second_percent": 39, "third": null, "third_percent": 0, "fourth": null, "fourth_percent": 0}, "nominal_atomic_percent": {"La": 13.9, "O": 64.35, "Si": 21.75}, "method": "One cell of this glass, which learned potentials quenched from the melt and DFT then relaxed. One cell's values scatter about the glass's. Springs kept the hot anions from pairing. So fast a quench leaves more disorder than a real glass has, and the composition may really crystallise or unmix. VASP then calculated the cells in r²SCAN+rVV10 at one k-point, without spin. A learned potential proposes how the ions follow a strain or a field, and directions in which it slides are pinned. That can leave one cell's modulus a fifth too high. The moduli are Voigt's averages, an upper bound. Neighbours are counted within 1.32 times the cation's usual distance to its three nearest anions, and their means are over the cations. The mean bond length averages each kind of bond's median. The formation energy is from the elements' crystals and molecules, with no correction. The electrons' responses are plain r²SCAN's. The spectrum is of independent electrons on a finer mesh, with the empty bands raised by HSE06's shift. Tauc's line is fitted where α is 30,000 to 200,000 per cm, and no gap is given where it ends well below the cells' lowest transitions. The index is at 633 nm, from ε∞ in a finite field, with that spectrum's dispersion.", "check_against_measurements": {"summary": "Against measurements on dense films and bulk glasses of oxides and oxynitrides, this method's mean error, and its root-mean-square error in a change, were: density 1% low and 5% (45 cases); Young's modulus 18% low and 21% (29 cases); index 1% high and 3% (34 cases); dielectric constant κ 3% low and 37% (76 cases); Tauc gap 13% low and 23% (31 cases, and 1 with no value). Over amorphous materials of all sorts, they were 1% high and 2% for 50 bond lengths, and 1% high and 13% for 53 coordination numbers. No formation energy or thermal conductivity was compared.", "properties": {"density": {"bar": "met", "least_change_taken_as_resolved": "12%"}, "Young's modulus": {"bar": "missed, with an error in a change of 21% (23% among films), against a bar of 11% and 64% for predicting no change", "least_change_taken_as_resolved": "26%"}, "refractive index": {"bar": "missed, with an error in a change of 4.1% among films, against a bar of 3.5% and 19% for predicting no change", "least_change_taken_as_resolved": "7%"}, "dielectric constant κ": {"bar": "missed, with an error in a change of 37% (45% among films), against a bar of 15% and 90% for predicting no change", "least_change_taken_as_resolved": "57%"}, "Tauc gap": {"bar": "missed, with an error in a change of 23%, against a bar of 9% and 39% for predicting no change", "least_change_taken_as_resolved": "26%"}, "mean bond length": {"bar": "missed, with an error in a change of 2.7% among films, against a bar of 2% and 22% for predicting no change", "least_change_taken_as_resolved": "4%"}, "mean coordination number": {"bar": "missed, with an error in a change of 13% (15% among films), against a bar of 10% and 69% for predicting no change", "least_change_taken_as_resolved": "17%"}}}, "known_limit": "In the comparison with measurements, five of nine films with much La or Zr had a calculated κ of 1.6 to 1.8 times the measured one, though two of LaLuO₃ had a third too little. So a rise in κ that comes from adding either may not be real.", "atoms_in_the_cell": {"La": 14, "O": 65, "Si": 22}, "density_g_per_cm3": 4.304, "youngs_modulus_gpa": 83.669, "mean_coordination": 5.278, "mean_bond_length_angstrom": 2.114, "formation_energy_ev_per_atom": -3.318, "bulk_modulus_gpa": 58.748, "shear_modulus_gpa": 33.133, "failures": [], "structure_from_the_learned_potential": {"cubic_cell_side_angstrom": 11.158, "positions_angstrom": {"La": [[3.923, 6.01, 6.846], [2.645, 9.222, 7.973], [9.715, 8.404, 3.572], [8.578, 2.501, 8.248], [9.112, 3.259, 0.929], [7.394, 7.878, 0.385], [5.544, 2.094, 2.514], [0.128, 7.805, 0.144], [1.988, 2.151, 7.52], [4.184, 6.313, 1.436], [5.772, 0.322, 9.987], [1.882, 0.738, 0.072], [8.871, 2.916, 4.458], [5.836, 8.537, 4.188]], "O": [[10.563, 1.175, 0.413], [8.152, 1.283, 2.453], [9.829, 0.048, 9.302], [8.153, 1.518, 10.481], [9.291, 7.335, 9.969], [7.662, 9.684, 2.791], [3.338, 8.26, 5.802], [8.783, 9.079, 8.074], [3.514, 1.388, 4.153], [9.469, 7.648, 1.514], [6.636, 2.963, 7.4], [1.783, 6.966, 7.81], [2.572, 4.476, 8.145], [4.991, 8.522, 0.847], [1.114, 7.624, 4.399], [1.274, 0.269, 8.875], [10.633, 3.183, 2.957], [2.107, 3.175, 2.787], [9.517, 6.714, 7.3], [3.532, 1.883, 9.361], [0.081, 4.787, 7.581], [4.615, 4.441, 3.005], [2.254, 5.383, 5.356], [10.994, 10.391, 7.025], [4.578, 7.807, 8.293], [3.723, 10.057, 10.07], [0.953, 5.521, 2.993], [0.88, 2.87, 9.769], [6.039, 5.893, 11.007], [5.396, 3.575, 9.97], [6.614, 2.087, 4.807], [8.656, 10.446, 0.541], [8.045, 7.042, 4.295], [7.155, 7.07, 8.447], [2.609, 7.824, 0.169], [3.596, 7.827, 3.237], [6.431, 9.276, 9.626], [4.124, 1.971, 0.604], [8.631, 10.233, 5.803], [7.387, 0.272, 7.947], [2.112, 9.904, 4.094], [0.406, 9.117, 9.354], [0.217, 9.572, 2.155], [2.945, 4.149, 10.951], [4.934, 3.924, 5.638], [5.022, 10.57, 4.791], [8.786, 5.053, 2.468], [9.737, 1.427, 6.162], [10.752, 10.669, 4.409], [1.276, 2.249, 5.247], [6.716, 3.554, 1.043], [5.23, 6.347, 4.928], [6.49, 6.684, 2.369], [6.97, 4.621, 4.085], [1.262, 0.849, 2.86], [0.517, 4.201, 0.856], [4.639, 1.517, 6.505], [8.027, 4.23, 10.064], [6.453, 9.124, 6.954], [2.819, 11.086, 6.481], [9.018, 4.184, 6.444], [2.839, 10.264, 1.249], [0.939, 5.587, 9.927], [10.701, 5.746, 5.159], [6.24, 0.142, 1.16]], "Si": [[0.749, 4.002, 2.472], [3.997, 2.954, 10.472], [5.8, 2.582, 6.111], [5.363, 4.863, 4.351], [6.58, 4.392, 10.787], [1.33, 4.138, 10.593], [8.752, 7.5, 8.479], [7.696, 10.99, 1.833], [0.856, 10.502, 3.28], [3.574, 9.158, 0.328], [3.979, 0.4, 5.458], [7.646, 5.889, 3.218], [2.603, 8.381, 4.375], [1.345, 5.525, 8.309], [9.356, 0.473, 10.804], [10.074, 11.054, 5.849], [1.99, 1.946, 3.87], [10.065, 5.37, 6.614], [7.791, 10.066, 7.224], [1.053, 5.993, 4.565], [6.079, 8.308, 8.381], [11.126, 10.49, 8.657]]}}, "structure_relaxed_by_dft": {"cubic_cell_side_angstrom": 11.16, "positions_angstrom": {"La": [[3.907, 6.034, 6.823], [2.634, 9.226, 7.975], [9.718, 8.42, 3.586], [8.562, 2.501, 8.241], [9.125, 3.248, 0.928], [7.391, 7.881, 0.392], [5.524, 2.088, 2.52], [0.117, 7.8, 0.163], [2.039, 2.168, 7.507], [4.202, 6.307, 1.428], [5.777, 0.323, 9.985], [1.877, 0.72, 0.059], [8.862, 2.905, 4.457], [5.839, 8.545, 4.162]], "O": [[10.564, 1.163, 0.393], [8.172, 1.28, 2.465], [9.815, 0.059, 9.277], [8.138, 1.512, 10.48], [9.293, 7.338, 9.971], [7.659, 9.684, 2.793], [3.327, 8.267, 5.804], [8.776, 9.076, 8.067], [3.517, 1.379, 4.136], [9.455, 7.648, 1.537], [6.605, 2.964, 7.428], [1.748, 6.986, 7.8], [2.583, 4.504, 8.138], [4.997, 8.525, 0.86], [1.103, 7.638, 4.398], [1.268, 0.307, 8.843], [10.64, 3.167, 2.961], [2.111, 3.197, 2.802], [9.515, 6.707, 7.301], [3.555, 1.867, 9.375], [0.077, 4.782, 7.586], [4.621, 4.446, 3.001], [2.251, 5.379, 5.331], [10.997, 10.35, 7.029], [4.566, 7.8, 8.292], [3.708, 10.048, 10.076], [0.926, 5.535, 2.982], [0.91, 2.867, 9.774], [6.05, 5.884, 11.002], [5.42, 3.544, 9.988], [6.61, 2.098, 4.821], [8.652, 10.441, 0.537], [8.067, 7.044, 4.3], [7.149, 7.061, 8.442], [2.602, 7.825, 0.199], [3.589, 7.816, 3.236], [6.418, 9.275, 9.623], [4.103, 1.984, 0.631], [8.636, 10.229, 5.796], [7.376, 0.275, 7.937], [2.122, 9.919, 4.082], [0.421, 9.175, 9.426], [0.223, 9.569, 2.144], [2.965, 4.168, 10.945], [4.927, 3.938, 5.642], [5.039, 10.575, 4.77], [8.802, 5.025, 2.482], [9.75, 1.415, 6.185], [10.769, 10.67, 4.411], [1.3, 2.239, 5.259], [6.725, 3.549, 1.06], [5.236, 6.36, 4.926], [6.508, 6.679, 2.369], [6.975, 4.629, 4.096], [1.257, 0.861, 2.851], [0.528, 4.203, 0.858], [4.615, 1.524, 6.492], [8.052, 4.216, 10.081], [6.444, 9.122, 6.951], [2.829, 11.065, 6.469], [9.016, 4.169, 6.442], [2.85, 10.281, 1.266], [0.941, 5.589, 9.928], [10.697, 5.744, 5.161], [6.244, 0.154, 1.159]], "Si": [[0.743, 4.005, 2.476], [4.007, 2.949, 10.485], [5.785, 2.592, 6.122], [5.365, 4.87, 4.352], [6.598, 4.379, 10.798], [1.344, 4.144, 10.599], [8.747, 7.497, 8.477], [7.699, 10.997, 1.838], [0.864, 10.509, 3.265], [3.573, 9.161, 0.343], [3.981, 0.389, 5.442], [7.668, 5.885, 3.224], [2.599, 8.39, 4.37], [1.338, 5.536, 8.306], [9.345, 0.466, 10.789], [10.089, 11.042, 5.854], [1.994, 1.951, 3.867], [10.06, 5.361, 6.615], [7.784, 10.067, 7.215], [1.039, 6.002, 4.558], [6.073, 8.298, 8.379], [11.13, 10.512, 8.659]]}}, "run_times": ["melt and quench on the learned potential PET-MAD-S 1.6, 6 runs (101 atoms): 4,089 to 7,186 s each on 4 vCPUs (AMD EPYC, Intel Xeon).", "r²SCAN+rVV10 relaxation in VASP, 6 runs (101 atoms): 298 to 804 s each on 16 vCPUs (Intel Xeon).", "r²SCAN response to a field in VASP, 4 runs (101 atoms): 1,411 to 2,591 s each on 16 vCPUs (AMD EPYC, Intel Xeon).", "r²SCAN+rVV10 force constants in VASP, 4 runs (101 atoms): 928 to 1,585 s each on 16 vCPUs (AMD EPYC, Intel Xeon).", "r²SCAN+rVV10 elastic constants in VASP, 6 runs (101 atoms): 877 to 2,044 s each on 16 vCPUs (AMD EPYC, Intel Xeon).", "HSE06 levels in VASP, 4 runs (101 atoms): 249 to 333 s each on 16 vCPUs (AMD EPYC, Intel Xeon).", "r²SCAN optical spectrum in VASP, 4 runs (101 atoms): 681 to 1,218 s each on 16 vCPUs (AMD EPYC)."]}